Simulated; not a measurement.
{"formula": "C34H28O2", "space_group": "P-1", "property": "orbital make-up of the electronic states", "method": {"name": "r²SCAN+rVV10, with Löwdin's projections of the states", "program": "our DFT code", "known_error": "In our tests on 61 crystals, our DFT code and VASP agreed within 0.05 eV on a centre and 1 point on a share nine times in ten, but another choice of orbitals often changes a share by 10 to 60% of itself, and typically moves a centre by 0.1 eV, or by 0.3 for an early metal's d and 0.7 for a metal's p."}, "notes": ["Our DFT code projects the states on free atoms' orbitals, made orthogonal by Löwdin's method, and our own script averages over energy, so counts and shares are approximate.", "A shell's centre is the mean energy of the middle 80% of its filled states, over all its element's atoms, and its marks are the means around their 10% and 90% points. Its count includes its share of the bonds, so a formally empty shell has one too.", "What a shell has below the lowest energy that is counted, as in the 2s bands of N, O and F, is left out, so its count can be short.", "Energies are from the valence-band top, and states are counted down to −12 eV. A shell may have gaps between its marks, so its centre is a mean and needn't be a level. Weight in a distant band can pull a mark far out, and the centre too.", "The shares of the highest filled and the lowest empty state are means over any states that are degenerate with them. Those within 0.3 eV can differ, since a flatter band nearby can outweigh that state.", "The rest of the states lies in shells that aren't named, such as most elements' outer s, or in no orbital, as between the atoms.", "The remaining notes are on the crystal's structure and ground state.", "In a crystal of molecules, the gap in r²SCAN+rVV10 was typically 35 to 45% narrower than by G₀W₀ in our tests."], "values": {"filled_shells": {"C 2p": {"electrons_per_atom": 2.8, "centre_eV": -4.29, "lower_mark_eV": -9.0, "upper_mark_eV": -0.7}, "H 1s": {"electrons_per_atom": 0.7, "centre_eV": -5.31, "lower_mark_eV": -9.3, "upper_mark_eV": -2.6}, "O 2p": {"electrons_per_atom": 4.6, "centre_eV": -3.18, "lower_mark_eV": -6.5, "upper_mark_eV": -0.2}}, "shares_within_0.3_eV_of_the_valence_band_top_percent": {"C 2p": 63, "O 2p": 34, "H 1s": 1, "the rest": 2}, "shares_within_0.3_eV_of_the_conduction_band_bottom_percent": {"C 2p": 77, "O 2p": 18, "H 1s": 1, "the rest": 4}, "shares_of_the_highest_filled_state_percent": {"C 2p": 66, "O 2p": 31, "H 1s": 1, "the rest": 3}, "shares_of_the_lowest_empty_state_percent": {"C 2p": 77, "O 2p": 18, "H 1s": 1, "the rest": 4}}, "structure": {"cell": {"a": 8.275, "b": 8.663, "c": 9.392, "alpha": 108.98, "beta": 95.84, "gamma": 109.03}, "sites": [["C", "2i", 0.0048, 0.4597, 0.3446], ["C", "2i", 0.0729, 0.4241, 0.5849], ["C", "2i", 0.0778, 0.3837, 0.4296], ["C", "2i", 0.0833, 0.1159, 0.8824], ["C", "2i", 0.1319, 0.298, 0.9451], ["C", "2i", 0.1962, 0.0399, 0.9215], ["C", "2i", 0.2707, 0.0359, 0.5468], ["C", "2i", 0.2768, 0.9549, 0.395], ["C", "2i", 0.2957, 0.4044, 0.0457], ["C", "2i", 0.3603, 0.1453, 0.0225], ["C", "2i", 0.3766, 0.2133, 0.6302], ["C", "2i", 0.3865, 0.05, 0.3231], ["C", "2i", 0.3838, 0.9552, 0.1591], ["C", "2i", 0.4092, 0.328, 0.0832], ["C", "2i", 0.4797, 0.0606, 0.0696], ["C", "2i", 0.4875, 0.3087, 0.5604], ["C", "2i", 0.4923, 0.228, 0.4076], ["H", "2i", 0.009, 0.4289, 0.2237], ["H", "2i", 0.044, 0.9679, 0.1957], ["H", "2i", 0.0416, 0.3565, 0.917], ["H", "2i", 0.1291, 0.364, 0.6507], ["H", "2i", 0.1396, 0.2939, 0.3756], ["H", "2i", 0.1546, 0.8973, 0.8754], ["H", "2i", 0.1853, 0.9607, 0.6012], ["H", "2i", 0.1975, 0.8163, 0.3297], ["H", "2i", 0.334, 0.5464, 0.0932], ["H", "2i", 0.3733, 0.275, 0.75], ["H", "2i", 0.3973, 0.8343, 0.8562], ["H", "2i", 0.4181, 0.6955, 0.6431], ["H", "2i", 0.4278, 0.5541, 0.3749], ["H", "2i", 0.4615, 0.5892, 0.8411], ["O", "2i", 0.2972, 0.797, 0.0929]], "relaxed_in": "r²SCAN+rVV10", "starting_structure": "a measured one from the Crystallography Open Database"}, "ground_state": {"method": "r²SCAN+rVV10", "program": "our DFT code", "energy_above_hull_meV_per_atom": 169, "magnetic_order": "none"}, "notes_on_the_results": {"notes": ["The remaining notes are on the crystal's structure and ground state.", "Its volume ends 5% smaller than in the measured structure from which it began. The calculation leaves out thermal and zero-point expansion."]}, "run_times": {"this_property": ["Our DFT code, r²SCAN+rVV10 single point with density of states (64 atoms, 48 k-points, 448-point k-mesh for the density of states): 2.6 min on 16 vCPUs (AMD EPYC)."]}}